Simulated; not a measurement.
{"formula": "Tl4Sc3NpSe8", "space_group": "R-3m", "property": "effective masses", "method": {"name": "r²SCAN+rVV10 without spin–orbit coupling or phonons, as the bare bands' conductivity masses, averaged over each edge's carriers at 300 K", "program": "The DFT code and BoltzTraP2 26.3.1", "known_error": "We have no test on magnets or on f bands, whose masses depend strongly on the functional."}, "notes": ["A carrier's mass is the harmonic mean over directions.", "The distance to the next band is the least at one k-point, among the states within 0.1 eV of the edge.", "Spin–orbit coupling splits a degenerate valence top, and can make the holes' density-of-states mass lighter.", "The moments are held in their order, which a real crystal may have lost at 300 K. Another order, even of nearly the same energy, can halve or double a heavy mass.", "Values are capped at 50 mₑ. A heavier mass is only rough, and the interpolation's noise can make it far too light.", "The calculated cell is nearly 8 copies of a smaller one. That folds the bands, so the next band can be the same one, brought from another wavevector.", "In reality an actinide's 5f bands are much changed by spin–orbit coupling and by correlation, which are left out, so the figures for any edge that is made of them are only a rough guide.", "The remaining notes are on the crystal's structure and ground state.", "A partly filled 5f shell has several states in r²SCAN, and a calculation can end in one that is up to 0.1 eV per atom above the lowest, with another gap and another ranking of the magnetic orders.", "The ground state's moments on neptunium are the spins alone, without the orbital moments that spin–orbit coupling brings. The real moments on neptunium, and their order, may be quite different, or they may vanish.", "r²SCAN puts the filled 5f levels of neptunium too high and the empty ones too low, so the real gap may be much wider than r²SCAN's. The ground state leaves out spin–orbit coupling, which may narrow or close its gap.", "r²SCAN+rVV10 can choose the wrong magnetic order, or give one to a crystal that really has none."], "caution": "The crystal's structure or ground state is in some doubt; see the notes after the results.", "structure": {"cell": {"a": 8.037, "c": 22.955}, "sites": [["Tl", "3a", 0, 0, 0], ["Tl", "9e", 0.5, 0, 0], ["Sc", "9d", 0.5, 0, 0.5], ["Np", "3b", 0, 0, 0.5], ["Se", "6c", 0, 0, 0.2315], ["Se", "18h", 0.1585, 0.8415, 0.0998]], "relaxed_in": "r²SCAN+rVV10", "starting_structure": "a calculated one from the Alexandria database"}, "values": {"electron_mass_mₑ": 0.98, "electron_masses_by_direction_mₑ": {"in the ab plane": 0.76, "along c": 2.5}, "electron_density_of_states_mass_mₑ": 2.1, "effective_density_of_conduction_states_at_300_K_per_cm3": 7.6e+19, "distance_to_the_next_conduction_band_of_its_spin_eV": 0.0, "hole_mass_mₑ": 1.0, "hole_masses_by_direction_mₑ": {"in the ab plane": 0.69, "along c": "over 50"}, "hole_density_of_states_mass_mₑ": 2.3, "effective_density_of_valence_states_at_300_K_per_cm3": 9e+19, "distance_to_the_next_valence_band_of_its_spin_eV": 0.0}, "ground_state": {"method": "r²SCAN+rVV10", "program": "dft", "energy_above_hull_meV_per_atom": 15, "magnetic_order": "antiferromagnetic", "kind_of_order_is_decided_in_this_method": false}, "notes_on_the_results": {"notes": ["Holes: 0.69 mₑ in the ab plane and 890 along c, with a harmonic mean of 1.04. Their density-of-states mass, with all bands and valleys, is 2.34 mₑ. Two bands of one spin meet at the edge, to within 5 meV.", "The remaining notes are on the crystal's structure and ground state.", "The magnetic order is undecided, since the states that were compared may fill their orbitals differently."]}, "run_times": {"this_property": ["r²SCAN+rVV10 single point with band energies, 9 runs (32 atoms, 50 k-points, spin-polarised): from 3.2 min (bands at 10 k-points) to 23 min (bands at 320 k-points) on 16 vCPUs (Intel Xeon), summing to 77 min.", "BoltzTraP2, band interpolation and Boltzmann transport (32 atoms, 28 bands, 366 irreducible k-points): 11 s on 4 vCPUs (AMD EPYC).", "Together these used 21 vCPU-hours."]}}